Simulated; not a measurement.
{"material": "amorphous Si₁O₁.₇₁N₀.₁₉ on monolayer MoS₂", "family": "amorphous insulators on monolayer channels", "design": {"channel": "MoS2", "host": "Si", "guest": null, "share": 0.4, "nitrogen": 0.1}, "what": "one periodic stack of amorphous Si₁O₁.₇₁N₀.₁₉ and monolayer MoS₂, with two interfaces", "formula": "Mo12H8N8O80S24Si44", "method": "A stack is periodic, with one perfect trigonal prismatic sheet of 12 formula units between the two faces of a film of the insulator. The film was melted and quenched alone by the learned potential PET-MAD, with every mass set to 25 u, and four hydrogens on each face, which extra anions balance (two H₂O in an oxide). Restraints kept it within 21 Å, the anions apart, and each hydrogen on an anion near its face. That potential, with D3's dispersion, laid the sheet on the film and set the stack's height. Then r²SCAN+rVV10 relaxed its atoms for up to about eight steps at Γ, and r²SCAN at one other k-point lined up the sheet and the film's middle by the potentials at their atoms. The insulator's edges are medians over 6 cells of the glass alone, which PET-MAD quenched and r²SCAN relaxed. They are from PBE0 with 1/ε∞ of exact exchange, in one snapshot of PET-MAD's zero-point and 300 K vibrations. The sheet is cut from the 2H crystal, as r²SCAN+rVV10 relaxes that. Its edges are the free sheet's in HSE06, each moved as spin–orbit coupling moves r²SCAN's. The code is our DFT code, but for the crystal, the spin–orbit shifts and the glass's ε∞, which are VASP's.", "check_against_measurements": {"summary": "This method failed its check, against 20 barriers for holes by photoemission on MoS₂ and WS₂ of one or more layers. A change of insulator was 1.31 eV off (root mean square), where 0.5 was allowed and predicting no change gives 1.28. The values were 1.0 eV off, and the worst, one each of TiO₂ and ZnO, 2.5 eV. Three changes of channel on silica were 0.95 eV off, against 0.57. Six conduction edges by internal photoemission were from 0.4 eV too low to 1.4 eV too high. These figures are from before hydrogen was tethered to the anions in the melt. The channel's gap, which the barrier for electrons subtracts, is unchecked, as are the density, the permittivity and the bonds.", "properties": {}}, "caveats": ["The barriers rest on the dipoles of the film's faces, which the potential and the assumed amount of hydrogen set, and the standard errors leave that out. The potential feels no long-range field, and nothing keeps a film unpolarised. So a stack's barriers are for the film's middle, between faces whose own can differ by 2 eV. An insulator that is grown on a sheet may meet it quite differently, and its screening of the sheet's gap isn't included.", "A stack has a gap if r²SCAN gives it over 0.3 eV at its one k-point. The others are averaged in, and the mean is unsound if they are the majority.", "By our own rule, a cell is partly crystallised if its cations' strongest Bragg peak is over half a perfect crystal's. Glassy ones have 0.15 to 0.4 of it, and some lie between.", "The hybrid's gaps of these glasses can miss those of real films by about 2 eV either way. Silica's is 9.9 eV against a measured 8.9 (Afanas'ev and Stesmans, 2000).", "The quick quench leaves defects in some films, such as molecules of water, or silicon with under four anions."], "against_photoemission": "This very pair wasn't compared. In the check's SiO₂ on monolayer MoS₂, the insulator's conduction edge over the channel's valence edge is 1.41 eV above one group's measured value. In the check's SiO₂ on multilayer MoS₂, the insulator's conduction edge over the channel's valence edge is 0.97 eV above one group's measured value. Nitrogen moves the valence edge, and this design may miss by another amount.", "this_stack": {"electron_barrier_ev": 4.576, "hole_barrier_ev": 1.882, "r2scan_gap_at_one_k_point_ev": 1.308}, "mean_of_all_stacks": {"electron_barrier_ev": 3.28, "hole_barrier_ev": 3.178, "percent_with_a_gap": 87.5}, "partly_crystallised": false, "strongest_bragg_peak_of_the_cations": 0.279, "closest_pair_across_without_hydrogen": {"atoms": "S–O", "angstrom": 2.91}, "hydrogens_on_no_anion": 0, "oxygens_with_two_or_more_hydrogens": 1, "silicons_with_under_four_anions": 1, "quench_ps": 13.8, "structure_from_learned_potential": {"lattice_angstrom": [[11.0, 0.0, 0.0], [-5.5, 9.526, 0.0], [0.0, 0.0, 27.396]], "sites_fractional": [["Mo", 0.1489, 0.6609, 0.0614], ["S", 0.8133, 0.3269, 0.0062], ["S", 0.815, 0.3275, 0.1187], ["Mo", 0.3142, 0.9933, 0.0612], ["S", 0.9817, 0.6598, 0.0048], ["S", 0.9832, 0.662, 0.1184], ["Mo", 0.1494, 0.1606, 0.0615], ["S", 0.8151, 0.827, 0.0049], ["S", 0.8161, 0.8273, 0.1171], ["Mo", 0.3154, 0.4942, 0.0616], ["S", 0.983, 0.162, 0.0053], ["S", 0.9827, 0.1616, 0.1179], ["Mo", 0.4803, 0.8257, 0.061], ["S", 0.1491, 0.4944, 0.005], ["S", 0.1492, 0.4953, 0.1183], ["Mo", 0.4813, 0.3277, 0.0616], ["S", 0.1488, 0.9945, 0.0045], ["S", 0.1489, 0.9941, 0.1181], ["Mo", 0.6474, 0.6597, 0.0617], ["S", 0.3151, 0.3276, 0.0048], ["S", 0.3148, 0.3277, 0.1184], ["Mo", 0.8149, 0.9943, 0.0613], ["S", 0.4819, 0.6595, 0.0047], ["S", 0.4814, 0.661, 0.1185], ["Mo", 0.6468, 0.1603, 0.0619], ["S", 0.3144, 0.8268, 0.0043], ["S", 0.3149, 0.8276, 0.1181], ["Mo", 0.815, 0.4948, 0.0622], ["S", 0.4815, 0.161, 0.0047], ["S", 0.4795, 0.1601, 0.1181], ["Mo", 0.9834, 0.8275, 0.0611], ["S", 0.649, 0.4947, 0.0052], ["S", 0.6478, 0.4944, 0.1188], ["Mo", 0.9824, 0.3285, 0.0617], ["S", 0.648, 0.9943, 0.0047], ["S", 0.646, 0.9927, 0.1176], ["O", 0.7842, 0.678, 0.494], ["Si", 0.2018, 0.9148, 0.6329], ["O", 0.4251, 0.798, 0.4958], ["O", 0.7639, 0.5772, 0.8329], ["O", 0.9288, 0.3856, 0.91], ["O", 0.7309, 0.5464, 0.7376], ["Si", 0.845, 0.5617, 0.2873], ["O", 0.0012, 0.0026, 0.5175], ["Si", 0.3258, 0.7076, 0.7637], ["Si", 0.6607, 0.057, 0.2423], ["Si", 0.5142, 0.4102, 0.3895], ["O", 0.8234, 0.8686, 0.7477], ["O", 0.799, 0.2786, 0.8258], ["Si", 0.1292, 0.1608, 0.7284], ["O", 0.1255, 0.2343, 0.4674], ["N", 0.4556, 0.8823, 0.3223], ["Si", 0.8256, 0.0164, 0.7341], ["Si", 0.0584, 0.1015, 0.6429], ["O", 0.2022, 0.905, 0.6928], ["O", 0.8953, 0.6433, 0.3388], ["Si", 0.3405, 0.5287, 0.4165], ["N", 0.8283, 0.2666, 0.5447], ["O", 0.6285, 0.8128, 0.4421], ["O", 0.2914, 0.011, 0.3568], ["O", 0.1267, 0.7494, 0.616], ["Si", 0.3599, 0.9713, 0.3121], ["Si", 0.8256, 0.9912, 0.8429], ["Si", 0.5855, 0.272, 0.2627], ["O", 0.9728, 0.7611, 0.7772], ["Si", 0.5927, 0.8635, 0.4929], ["O", 0.5112, 0.2628, 0.3903], ["O", 0.9002, 0.0207, 0.4315], ["O", 0.8021, 0.0675, 0.2168], ["O", 0.4205, 0.7123, 0.8895], ["O", 0.106, 0.3649, 0.5455], ["Si", 0.6749, 0.1655, 0.5158], ["Si", 0.2087, 0.3605, 0.505], ["O", 0.4659, 0.7382, 0.7926], ["O", 0.9484, 0.3746, 0.62], ["Si", 0.5369, 0.1536, 0.4232], ["O", 0.3841, 0.028, 0.4424], ["O", 0.4241, 0.2398, 0.6114], ["O", 0.9854, 0.152, 0.6016], ["O", 0.4598, 0.1311, 0.2893], ["O", 0.3581, 0.9965, 0.613], ["N", 0.9707, 0.0934, 0.6975], ["O", 0.4891, 0.3458, 0.7001], ["Si", 0.3084, 0.6469, 0.5166], ["O", 0.0652, 0.8136, 0.5341], ["O", 0.5491, 0.4829, 0.3359], ["Si", 0.9163, 0.2859, 0.8641], ["O", 0.3584, 0.7715, 0.7079], ["O", 0.6715, 0.8596, 0.8547], ["O", 0.1688, 0.648, 0.5311], ["O", 0.1089, 0.6228, 0.344], ["O", 0.1836, 0.2953, 0.7637], ["O", 0.7063, 0.0939, 0.2989], ["O", 0.5115, 0.6463, 0.2727], ["O", 0.9026, 0.5856, 0.4258], ["O", 0.9947, 0.606, 0.2592], ["O", 0.9203, 0.5094, 0.7787], ["Si", 0.5148, 0.1583, 0.6057], ["O", 0.2655, 0.8132, 0.7795], ["Si", 0.5222, 0.7202, 0.845], ["O", 0.6763, 0.03, 0.4935], ["O", 0.9308, 0.9276, 0.8372], ["Si", 0.7142, 0.702, 0.5428], ["O", 0.7382, 0.3904, 0.2877], ["O", 0.3744, 0.633, 0.3751], ["O", 0.4569, 0.0413, 0.732], ["O", 0.5428, 0.887, 0.2357], ["N", 0.2745, 0.5177, 0.4726], ["O", 0.9105, 0.5507, 0.5664], ["O", 0.9642, 0.3226, 0.7474], ["Si", 0.0415, 0.0661, 0.463], ["O", 0.8605, 0.8724, 0.226], ["Si", 0.8474, 0.6038, 0.7812], ["Si", 0.9623, 0.9, 0.7812], ["O", 0.8179, 0.7672, 0.4034], ["O", 0.6488, 0.8031, 0.5348], ["Si", 0.6113, 0.1168, 0.7068], ["O", 0.6314, 0.5096, 0.4276], ["Si", 0.4245, 0.4923, 0.5736], ["Si", 0.5697, 0.5331, 0.2799], ["Si", 0.3828, 0.3087, 0.6544], ["Si", 0.2373, 0.9649, 0.4123], ["O", 0.8429, 0.7902, 0.5794], ["Si", 0.109, 0.383, 0.7789], ["Si", 0.1498, 0.6822, 0.2876], ["N", 0.2168, 0.2014, 0.6744], ["O", 0.7422, 0.6235, 0.2657], ["O", 0.1442, 0.0273, 0.4336], ["Si", 0.6214, 0.9937, 0.3453], ["Si", 0.6078, 0.3809, 0.7397], ["O", 0.1325, 0.7979, 0.4087], ["Si", 0.7678, 0.8822, 0.4088], ["O", 0.5386, 0.3658, 0.7942], ["Si", 0.316, 0.8913, 0.7255], ["O", 0.5906, 0.5569, 0.5638], ["O", 0.2765, 0.6587, 0.266], ["O", 0.5581, 0.3869, 0.8906], ["O", 0.643, 0.235, 0.4674], ["O", 0.2147, 0.5445, 0.7679], ["O", 0.3681, 0.3977, 0.4086], ["O", 0.5228, 0.3808, 0.2498], ["Si", 0.9664, 0.2773, 0.5782], ["Si", 0.4459, 0.7592, 0.2767], ["O", 0.2211, 0.8536, 0.282], ["N", 0.8705, 0.1218, 0.8842], ["Si", 0.8281, 0.3893, 0.5867], ["Si", 0.5946, 0.4753, 0.8399], ["Si", 0.0129, 0.662, 0.3804], ["O", 0.6079, 0.0861, 0.3881], ["Si", 0.0677, 0.6846, 0.5626], ["N", 0.6913, 0.2812, 0.7351], ["O", 0.6731, 0.3371, 0.6036], ["O", 0.8441, 0.0742, 0.7912], ["O", 0.5272, 0.5755, 0.8441], ["O", 0.7152, 0.9212, 0.3587], ["O", 0.1103, 0.0326, 0.7636], ["O", 0.6322, 0.1841, 0.2233], ["N", 0.0884, 0.9784, 0.614], ["Si", 0.0009, 0.9011, 0.5609], ["Si", 0.7871, 0.634, 0.4386], ["O", 0.6941, 0.0291, 0.7152], ["Si", 0.8381, 0.341, 0.77], ["O", 0.0684, 0.3611, 0.8364], ["O", 0.3384, 0.3636, 0.5344], ["O", 0.5953, 0.1219, 0.6496], ["O", 0.5419, 0.1163, 0.551], ["O", 0.3898, 0.4472, 0.6301], ["O", 0.3737, 0.6058, 0.5627], ["H", 0.8496, 0.1258, 0.1888], ["H", 0.83, 0.9478, 0.2269], ["H", 0.8511, 0.8445, 0.1909], ["H", 0.8065, 0.7835, 0.246], ["H", 0.8594, 0.1014, 0.9203], ["H", 0.8955, 0.4501, 0.9038], ["H", 0.561, 0.3012, 0.889], ["H", 0.339, 0.6225, 0.8958]]}, "structure_after_r2scan": {"lattice_angstrom": [[11.0, 0.0, 0.0], [-5.5, 9.526, 0.0], [0.0, 0.0, 27.396]], "sites_fractional": [["Mo", 0.127, 0.6799, 0.0619], ["S", 0.7917, 0.347, 0.0057], ["S", 0.793, 0.3467, 0.1193], ["Mo", 0.2934, 0.0128, 0.0616], ["S", 0.9598, 0.6787, 0.0047], ["S", 0.9607, 0.6808, 0.1189], ["Mo", 0.1275, 0.1798, 0.0615], ["S", 0.7929, 0.8463, 0.0047], ["S", 0.7937, 0.846, 0.1175], ["Mo", 0.2932, 0.5128, 0.062], ["S", 0.9607, 0.1815, 0.0051], ["S", 0.9613, 0.181, 0.1182], ["Mo", 0.4596, 0.8456, 0.0615], ["S", 0.1269, 0.5134, 0.0049], ["S", 0.1269, 0.5135, 0.119], ["Mo", 0.46, 0.3465, 0.0619], ["S", 0.1273, 0.0132, 0.0043], ["S", 0.127, 0.013, 0.1185], ["Mo", 0.6255, 0.6785, 0.0618], ["S", 0.294, 0.3468, 0.0046], ["S", 0.2932, 0.3459, 0.1188], ["Mo", 0.7932, 0.014, 0.0616], ["S", 0.4596, 0.6785, 0.0047], ["S", 0.4595, 0.6794, 0.1189], ["Mo", 0.626, 0.1798, 0.0621], ["S", 0.2932, 0.8458, 0.0045], ["S", 0.294, 0.8465, 0.1188], ["Mo", 0.7928, 0.5135, 0.0624], ["S", 0.4602, 0.1801, 0.0047], ["S", 0.4592, 0.1795, 0.1188], ["Mo", 0.9611, 0.8466, 0.0612], ["S", 0.6267, 0.513, 0.0049], ["S", 0.6258, 0.5129, 0.1193], ["Mo", 0.9599, 0.3477, 0.0619], ["S", 0.6264, 0.0135, 0.0045], ["S", 0.6251, 0.0123, 0.118], ["O", 0.7925, 0.6787, 0.4935], ["Si", 0.2109, 0.9131, 0.6329], ["O", 0.4324, 0.7955, 0.495], ["O", 0.7669, 0.5917, 0.8299], ["O", 0.9275, 0.3622, 0.913], ["O", 0.743, 0.5424, 0.7352], ["Si", 0.8473, 0.5529, 0.2874], ["O", 0.0075, 0.0001, 0.5175], ["Si", 0.3313, 0.7037, 0.7645], ["Si", 0.6555, 0.0468, 0.2421], ["Si", 0.5185, 0.4043, 0.3906], ["O", 0.8351, 0.8651, 0.746], ["O", 0.8024, 0.2631, 0.8276], ["Si", 0.1396, 0.1609, 0.7279], ["O", 0.1302, 0.2317, 0.4667], ["N", 0.4587, 0.8762, 0.3231], ["Si", 0.8358, 0.0129, 0.7336], ["Si", 0.0678, 0.1, 0.6427], ["O", 0.2081, 0.8997, 0.6927], ["O", 0.8975, 0.6353, 0.3387], ["Si", 0.3439, 0.5233, 0.4153], ["N", 0.837, 0.263, 0.544], ["O", 0.6339, 0.8076, 0.4416], ["O", 0.293, 0.004, 0.3572], ["O", 0.1366, 0.7485, 0.6148], ["Si", 0.3616, 0.9633, 0.313], ["Si", 0.837, 0.9803, 0.8418], ["Si", 0.5852, 0.2639, 0.2632], ["O", 0.9853, 0.7565, 0.7736], ["Si", 0.5999, 0.8603, 0.4925], ["O", 0.5145, 0.2565, 0.391], ["O", 0.9065, 0.015, 0.4309], ["O", 0.7899, 0.0513, 0.213], ["O", 0.4303, 0.7197, 0.8879], ["O", 0.1148, 0.3631, 0.5454], ["Si", 0.6827, 0.1613, 0.5158], ["Si", 0.2154, 0.3579, 0.5044], ["O", 0.4751, 0.736, 0.7913], ["O", 0.9568, 0.3726, 0.6193], ["Si", 0.5418, 0.1482, 0.4239], ["O", 0.3892, 0.0201, 0.4423], ["O", 0.4336, 0.2382, 0.6098], ["O", 0.994, 0.149, 0.601], ["O", 0.4605, 0.1237, 0.2901], ["O", 0.3685, 0.9954, 0.6144], ["N", 0.9808, 0.094, 0.6971], ["O", 0.4991, 0.3416, 0.6989], ["Si", 0.3158, 0.6446, 0.5159], ["O", 0.0723, 0.8112, 0.5332], ["O", 0.5569, 0.4778, 0.337], ["Si", 0.9207, 0.2698, 0.8654], ["O", 0.3586, 0.7614, 0.7079], ["O", 0.6833, 0.8476, 0.8533], ["O", 0.1765, 0.646, 0.5302], ["O", 0.1112, 0.6159, 0.3449], ["O", 0.1926, 0.2959, 0.7629], ["O", 0.707, 0.0874, 0.2981], ["O", 0.5146, 0.6393, 0.2739], ["O", 0.9042, 0.5784, 0.4257], ["O", 0.9973, 0.5972, 0.2596], ["O", 0.9171, 0.5, 0.7856], ["Si", 0.525, 0.1565, 0.6057], ["O", 0.2755, 0.8132, 0.7801], ["Si", 0.5286, 0.7163, 0.844], ["O", 0.6838, 0.0267, 0.4921], ["O", 0.9436, 0.9189, 0.8353], ["Si", 0.7225, 0.7006, 0.5427], ["O", 0.7396, 0.3818, 0.2874], ["O", 0.376, 0.6247, 0.3729], ["O", 0.4643, 0.0346, 0.7306], ["O", 0.5407, 0.8764, 0.2363], ["N", 0.2804, 0.5152, 0.4716], ["O", 0.9191, 0.5482, 0.5653], ["O", 0.9704, 0.3217, 0.7494], ["Si", 0.0475, 0.063, 0.4631], ["O", 0.8549, 0.8596, 0.2264], ["Si", 0.8541, 0.6025, 0.7804], ["Si", 0.975, 0.8956, 0.7788], ["O", 0.8209, 0.7603, 0.4021], ["O", 0.657, 0.8016, 0.5345], ["Si", 0.6205, 0.1133, 0.707], ["O", 0.6341, 0.5043, 0.429], ["Si", 0.4325, 0.4885, 0.5726], ["Si", 0.5725, 0.526, 0.281], ["Si", 0.3926, 0.3061, 0.6534], ["Si", 0.2414, 0.9591, 0.413], ["O", 0.8511, 0.7879, 0.5793], ["Si", 0.1149, 0.3788, 0.7807], ["Si", 0.1518, 0.6744, 0.2885], ["N", 0.2267, 0.2001, 0.6737], ["O", 0.7448, 0.6152, 0.2657], ["O", 0.1513, 0.0246, 0.4341], ["Si", 0.6255, 0.9888, 0.3455], ["Si", 0.6176, 0.3783, 0.7389], ["O", 0.134, 0.7922, 0.4091], ["Si", 0.7732, 0.8771, 0.4083], ["O", 0.5479, 0.3684, 0.793], ["Si", 0.3221, 0.8855, 0.7251], ["O", 0.5985, 0.5537, 0.5624], ["O", 0.2779, 0.6498, 0.2672], ["O", 0.5791, 0.3884, 0.8889], ["O", 0.648, 0.2306, 0.4677], ["O", 0.2182, 0.543, 0.7735], ["O", 0.3715, 0.3921, 0.4078], ["O", 0.5231, 0.3734, 0.2508], ["Si", 0.9749, 0.2744, 0.578], ["Si", 0.4467, 0.7501, 0.2786], ["O", 0.2229, 0.8456, 0.2827], ["N", 0.8809, 0.107, 0.8849], ["Si", 0.8373, 0.387, 0.5858], ["Si", 0.6016, 0.4775, 0.8388], ["Si", 0.015, 0.6557, 0.3808], ["O", 0.6138, 0.0835, 0.3877], ["Si", 0.0757, 0.6828, 0.5618], ["N", 0.6981, 0.2758, 0.7365], ["O", 0.6819, 0.335, 0.6022], ["O", 0.857, 0.0682, 0.7911], ["O", 0.5212, 0.5653, 0.8455], ["O", 0.721, 0.9178, 0.3583], ["O", 0.1219, 0.032, 0.7625], ["O", 0.6284, 0.1749, 0.2232], ["N", 0.0982, 0.977, 0.6134], ["Si", 0.0092, 0.8988, 0.5608], ["Si", 0.7907, 0.6294, 0.4387], ["O", 0.7032, 0.0256, 0.7158], ["Si", 0.8416, 0.3339, 0.7731], ["O", 0.073, 0.3483, 0.838], ["O", 0.3461, 0.3605, 0.5329], ["O", 0.6076, 0.123, 0.6497], ["O", 0.5505, 0.1101, 0.5513], ["O", 0.3989, 0.4447, 0.6291], ["O", 0.3816, 0.6019, 0.5612], ["H", 0.8681, 0.1408, 0.2036], ["H", 0.8233, 0.9318, 0.2297], ["H", 0.8386, 0.8352, 0.1911], ["H", 0.8046, 0.7685, 0.2464], ["H", 0.8467, 0.0802, 0.9194], ["H", 0.9032, 0.4332, 0.9063], ["H", 0.5659, 0.2961, 0.8837], ["H", 0.3381, 0.6386, 0.8906]]}, "definitions": "The barrier for holes is the channel's valence edge less the insulator's, and that for electrons is the insulator's conduction edge less the channel's. By our own rule, the glass's valence edge passes over one filled level for every 20 anions, which in oxides usually puts it 0.2 to 0.7 eV under the highest, and with nitrogen can put it further. Its conduction edge passes over up to as many empty levels that are spread over fewer than ten atoms.", "run_times": ["r²SCAN and HSE06 on the channel in our DFT code, 2 runs (3 to 12 atoms): 8 to 30 s each on 16 vCPUs (AMD EPYC, Intel Xeon).", "melt, quench and vibrations of the glass with PET-MAD, 6 runs (119 atoms): 1,652 to 2,579 s each on 4 vCPUs (AMD EPYC).", "r²SCAN relaxation of the glass in our DFT code, 6 runs (119 atoms): 101 to 241 s each on 16 vCPUs (AMD EPYC, Intel Xeon).", "levels of the glass in our DFT code, once with HSE06 and twice with dielectric-dependent PBE0, 6 runs (119 atoms): 208 to 285 s each on 16 vCPUs (AMD EPYC).", "melt and quench of the film with PET-MAD, 16 runs (140 atoms): 854 to 2,602 s each on 4 vCPUs (AMD EPYC, Intel Xeon).", "relaxation of the sheet on the film with PET-MAD and D3, 16 runs (176 atoms): 262 to 558 s each on 4 vCPUs (Intel Xeon).", "r²SCAN+rVV10 relaxation of the stack in our DFT code, 16 runs (176 atoms): 67 to 221 s each on 16 vCPUs (AMD EPYC, Intel Xeon)."]}